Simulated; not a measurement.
{"kind": "the pinning of a ferroelectric domain wall by a point defect", "material": "PbTiO₃", "phase": "the tetragonal perovskite (P4mm), whose non-polar parent is cubic", "condition": "a bulk crystal with a and b held at SrTiO₃'s measured lattice constant (doi:10.1007/s002690000103) and c relaxed, as in an epitaxial film", "wall": "180° wall on (100)", "defect": "Na in place of Pb, with a charge of −1", "site": "at (0, 0, 0) of the non-polar parent's cell", "method": "Plane-wave PAW DFT at 0 K, with no applied field and no zero-point energy, in our DFT code, whose builds are named with the runs below. The main method is r²SCAN+rVV10, on whose forces the structures were relaxed. The periodic cell has 180 sites and two walls, and is 35 Å long. Its vectors are held at the clean cell's, midway through a step. The defect repeats every 7.8 Å along the wall, one to 65 Å², and every energy is for that area. A uniform background balances its charge, with no correction. Its images make a charged sheet, whose field can attract a wall that is more polarisable than a domain. One wall was put at 4 places, 3.9 Å apart. At each, the defect began on its own site, wherever the switching had carried that, and its diffusion wasn't searched. Deep in a domain the defect lies 11.7 Å or more from either wall. Each time DFT relaxed it, the learned potential PET-MAD then relaxed 11 shaken copies, and DFT tried the lowest other forms that it found, and those from the wall's other places, if any. A wall's stated distance leaves out any slide or lean of under a fifth of a step. At its lowest place, the host's moves and any empty site count from a clean cell whose wall lies only about there, which can shift them by 0.1 Å or more. A climbing elastic band joins each place to the next. It began on the clean wall's path, and on another too where PET-MAD found a lower one from other orders of the moving rows. The wall was held flat, so that all the rows of atoms in one plane reverse together, and PET-MAD proposed the band's steps. A wall that moves row by row meets lower barriers. The values in r²SCAN, PBEsol, LDA and HSE06 are single points on the main method's structures, which tend to agree better than separate relaxations would. In one test such points' barriers in the LDA and HSE06 changed by 15 mJ/m² with the cell's length, or about a fifth of a typical 180° wall's. VASP 6.6.1 repeated the main method's points, with its own PAW potentials at 600 eV. Our DFT code's energies are on a shifted 2×2×1 k-mesh, at a cutoff of 540 eV (510 in HSE06). Its search for lower electronic states was on for each of those points, which were closed shells, without spin.", "numerical_checks": "For 55 cases in AlN, GaN and ZnO, a cell of 1.5 or 2 times the area, with longer columns, changed 54 bindings by 0.012 eV on average (7% of their mean size, and 0.15 eV at most, though some under 0.04 eV rose by half or more), and one by 0.22 eV, or 46% (GaN's N vacancy with a charge of +3, which took another form in the wider cell). But the barrier through the defect, less the clean wall's, fell in 46 of the 47 that have one, on average by about 100% of its mean size, and in nine enough to change its sign. For three defects in PbTiO₃, at 2.25 times the area, those two changes were 27% and 87%. For six at HfO₂'s Pbca wall, at twice the area, they were 7% and 104%, and for a charged vacancy the second changed sign. At another of HfO₂'s (010) walls three bindings fell by 8 to 38%, most for a charged vacancy that had held the wall partway through a step. So barriers, and such bindings, hold only for the cell that is named. Other walls of fluorites, and the niobates, hadn't been compared so. In 16 cases VASP's bindings on the same structures differed by 4% on average. Three times as many shaken copies changed none of 15 defects in AlN, HfO₂ and PbTiO₃ by over 1 meV, but shakes can miss a lower form altogether. Only fluorites can have had such starts, and the method says if they did. ", "series": ["The 180° wall on (100), in PbTiO₃, a bulk crystal with a and b held at SrTiO₃'s measured lattice constant (doi:10.1007/s002690000103) and c relaxed, as in an epitaxial film, with a defect at (0, 0, 0) of the non-polar parent's cell, in a supercell of 180 sites, changing the defect"], "lab_check": "No measured barrier or binding energy was found, nor any directly measured wall energy, so those are unchecked. The check on walls' widths was missed. In the main method PbTiO₃'s 90° wall has a width 2ξ of 3.5 Å, against 10 to 15 Å imaged at room temperature (65 to 77% less), and its energy of 70 mJ/m² is 40% above an estimate from those images (both as quoted in arXiv:cond-mat/0109257). Its 180° wall on SrTiO₃'s lattice goes from −90% to +90% in 1.4 cells, against 2 to 3 (arXiv:2209.01912). BaTiO₃'s 90° wall couldn't be compared, since its unstrained tetragonal phase is unstable at 0 K. PbTiO₃'s c/a is 1.086 in the main method and 1.167 in plain r²SCAN, against 1.064 at room temperature (2 and 10% more; doi:10.1107/S2052520616005114). Fe paired with an oxygen vacancy pins walls more than Nb does, as the hardening of PZT suggests (PMC5458888).", "frame": "The wall lies in the xy plane, with the domain A above it and B below, and a step moves it upwards, so that B grows. From the non-polar parent, A's cations are shifted against its anions towards +x, and B's towards −x, and at a 90° wall both towards +z as well. A row is a line of atoms along x.", "meanings": "The binding energy is how far the lowest of the wall's places lies below the defect deep in the domain that it prefers. It's about zero or negative for a defect that repels the wall. The highest climb is the largest rise from any place to a later one as the wall passes, where steps beyond those calculated are taken to have the clean barrier.", "binding_energy_eV": {"r²SCAN+rVV10": 0.106, "r²SCAN": 0.108, "PBEsol": 0.103, "LDA": 0.105, "HSE06": 0.126, "r²SCAN+rVV10 in VASP": 0.102}, "energy_deep_in_B_less_that_deep_in_A_eV": {"r²SCAN+rVV10": 0.0, "r²SCAN": 0.0, "PBEsol": 0.0, "LDA": 0.001, "HSE06": 0.0, "r²SCAN+rVV10 in VASP": 0.0}, "barrier_of_the_step_through_the_defect_upwards_and_downwards_eV": {"r²SCAN+rVV10": [0.361, 0.267], "r²SCAN": [0.374, 0.278], "PBEsol": [0.358, 0.268], "LDA": [0.39, 0.297], "HSE06": [0.447, 0.334], "r²SCAN+rVV10 in VASP": [0.361, 0.271]}, "highest_climb_to_pass_the_defect_upwards_and_downwards_eV": {"r²SCAN+rVV10": [0.423, 0.422], "r²SCAN": [0.439, 0.438], "PBEsol": [0.42, 0.42], "LDA": [0.465, 0.464], "HSE06": [0.529, 0.528], "r²SCAN+rVV10 in VASP": [0.418, 0.418]}, "as_the_wall_passes": {"states": ["defect deep in A", "wall 3.9 Å below the defect", "top of band 1", "wall 0.0 Å below the defect", "top of band 2", "wall 3.9 Å above the defect", "top of band 3", "wall 7.8 Å above the defect", "defect deep in B"], "energies_eV": {"r²SCAN+rVV10": [0.0, -0.016, 0.252, -0.106, 0.256, -0.011, 0.312, -0.002, 0.0], "r²SCAN": [0.0, -0.016, 0.263, -0.108, 0.266, -0.012, 0.325, -0.002, 0.0], "PBEsol": [0.0, -0.018, 0.251, -0.103, 0.254, -0.013, 0.311, -0.002, 0.0], "LDA": [0.0, -0.018, 0.282, -0.105, 0.285, -0.012, 0.354, -0.001, 0.001], "HSE06": [0.0, -0.019, 0.316, -0.126, 0.32, -0.014, 0.397, -0.002, 0.0], "r²SCAN+rVV10 in VASP": [0.0, -0.016, 0.256, -0.102, 0.258, -0.013, 0.309, -0.003, 0.0]}}, "in_r²SCAN+rVV10": {"clean_wall_energy_mJ_per_m2": 177, "single_domain": {"lattice_Å": {"a": 3.905, "c": 4.133}, "tensile_stress_GPa": {"a": 1.4, "c": 0.0}, "change_of_polarisation_as_the_wall_passes_by_Berry_phases_µC_per_cm2": 180.6}, "deep_in_A": {"Na in place of Pb": {"distances_to_the_nearest_counter_ions_Å": [2.52, 2.53, 2.53, 2.53, 2.75, 2.75], "Bader_charge": 0.9}, "furthest_move_of_a_host_atom": "O, by 0.08 Å"}, "deep_in_B": {"Na in place of Pb": {"distances_to_the_nearest_counter_ions_Å": [2.52, 2.53, 2.53, 2.53, 2.75, 2.75], "Bader_charge": 0.9}, "furthest_move_of_a_host_atom": "O, by 0.08 Å"}, "at_the_lowest_of_the_wall's_places": {"Na in place of Pb": {"distances_to_the_nearest_counter_ions_Å": [2.61, 2.62, 2.74, 2.76, 2.79, 2.8], "Bader_charge": 0.9}, "furthest_move_of_a_host_atom": "Pb, by 0.08 Å"}}, "from_the_last_filled_level_to_the_first_empty_one_on_the_k-mesh_deep_in_A_deep_in_B_and_at_the_lowest_place_eV": {"r²SCAN+rVV10": [2.75, 2.74, 2.77], "HSE06": [3.65, 3.65, 3.67], "with_the_walls_and_no_defect": {"r²SCAN+rVV10": 2.76, "HSE06": 3.66}}, "structure_in_r²SCAN+rVV10": {"about": "The atoms within 3.9 Å of the defect at the lowest of the wall's places, in Å from it.", "atoms": ["Na 0.000 0.000 0.000", "O -0.089 1.778 1.906", "O 0.072 1.775 -1.922", "O 2.094 1.770 -0.014", "O -2.116 1.769 0.000", "O 1.976 -0.153 1.966", "O -0.100 -2.072 1.878", "O 0.083 -2.072 -1.894", "O -1.994 -0.154 -1.984", "O 2.190 -0.149 -1.973", "O -2.206 -0.148 1.959", "O 2.076 -2.170 -0.011", "O -2.099 -2.168 -0.003", "Ti 1.856 1.840 -1.910", "Ti -1.872 1.840 1.899", "Ti 1.883 -2.024 -1.922", "Ti -1.899 -2.024 1.910", "Ti 2.177 1.861 1.906", "Ti -2.194 1.862 -1.916", "Ti 2.196 -2.019 1.920", "Ti -2.213 -2.020 -1.930", "Pb 0.001 -3.871 0.000", "Pb 0.328 -0.104 3.858", "Pb -0.342 -0.103 -3.862"]}, "run_times": ["r²SCAN+rVV10 relaxation of the unit cell in our DFT code, with starts or steps proposed by the learned potential PET-MAD, and its Berry phases, 2 runs (5 atoms): 31 to 37 s each on 8 vCPUs (AMD EPYC).", "r²SCAN+rVV10 relaxations and elastic bands of a clean wall in our DFT code, with starts or steps proposed by the learned potential PET-MAD (45 atoms): 1,074 s on 8 vCPUs (AMD EPYC).", "r²SCAN+rVV10 single points in our DFT code, with a search for lower electronic states, 2 runs (45 to 180 atoms): 263 to 1,122 s each on 8 vCPUs (AMD EPYC).", "r²SCAN+rVV10 relaxations and elastic bands of the clean wall in the defect's cell, in our DFT code, with starts or steps proposed by the learned potential PET-MAD (180 atoms): 1,959 s on 16 vCPUs (AMD EPYC).", "r²SCAN+rVV10 relaxations of the defect with the wall at one place, in our DFT code, with starts or steps proposed by the learned potential PET-MAD, 6 runs (180 atoms): 283 to 514 s each on 16 vCPUs (AMD EPYC, Intel Xeon).", "r²SCAN+rVV10 relaxations in our DFT code, where the defect's forms at the wall's places differed, from each other's: 7 s on 16 vCPUs (AMD EPYC).", "r²SCAN+rVV10 elastic bands of one step of the wall, in our DFT code, with starts or steps proposed by the learned potential PET-MAD, 3 runs (180 atoms): 1,196 to 1,494 s each on 16 vCPUs (AMD EPYC).", "r²SCAN single points in our DFT code, with a search for lower electronic states (180 atoms): 1,205 s on 8 vCPUs (AMD EPYC).", "PBEsol single points in our DFT code, with a search for lower electronic states (180 atoms): 266 s on 8 vCPUs (AMD EPYC).", "LDA single points in our DFT code, with a search for lower electronic states (180 atoms): 233 s on 8 vCPUs (AMD EPYC).", "HSE06 single points in our DFT code, with a search for lower electronic states (180 atoms): 101 s on one H200.", "r²SCAN+rVV10 single points in our DFT code, with a search for lower electronic states (180 atoms): 4,611 s on 16 vCPUs (Intel Xeon).", "r²SCAN single points in our DFT code, with a search for lower electronic states (180 atoms): 1,331 s on 16 vCPUs (AMD EPYC).", "PBEsol single points in our DFT code, with a search for lower electronic states (180 atoms): 1,126 s on 16 vCPUs (Intel Xeon Platinum 8259CL).", "LDA single points in our DFT code, with a search for lower electronic states (180 atoms): 1,148 s on 16 vCPUs (Intel Xeon).", "HSE06 single points in our DFT code, with a search for lower electronic states (180 atoms): 185 s on one H100."]}